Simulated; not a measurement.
{"material": "amorphous Fe₅₆B₂₄Ta₂₀", "nominal_atomic_percent": {"B": 24.0, "Fe": 56.0, "Ta": 20.0}, "how_its_cells_were_made": "The learned potential PET-OMat-S 1.0 cooled 4 melts of about 100 atoms (starting temperature 3400 to 4000 K) at 95 to 110 K/ps, with its pressure corrected to DFT's, to 45% of their starting temperature, and then to 300 K in a few ps. VASP, in r²SCAN at one k-point, with collinear spin from a ferromagnetic start, then relaxed each glass's atoms and volume at 0 K. So fast a quench leaves more disorder than a real glass has, and the composition may really crystallise or unmix.", "cell": "Number 4 of 4. One cell's values scatter about the glass's.", "atoms_in_the_cell": {"B": 24, "Fe": 56, "Ta": 20}, "structure": {"method": "A learned potential's quench, relaxed in r²SCAN by VASP.", "cubic_cell_side_angstrom": 10.453, "positions_angstrom": {"B": [[2.78, 5.3, 2.08], [8.98, 5.39, 2.18], [3.74, 0.84, 5.56], [6.57, 3.1, 7.91], [5.82, 5.47, 0.84], [6.13, 9.4, 6.69], [7.75, 7.9, 3.54], [4.85, 8.65, 9.3], [6.0, 7.15, 1.36], [4.46, 7.98, 1.71], [3.67, 1.89, 6.98], [9.37, 6.7, 8.19], [1.88, 0.36, 1.38], [8.57, 0.22, 3.22], [9.55, 1.39, 0.29], [5.6, 2.96, 4.43], [2.47, 1.54, 8.21], [4.63, 10.36, 9.9], [1.5, 3.61, 5.37], [8.93, 0.44, 9.2], [7.38, 5.28, 4.89], [3.0, 4.65, 5.97], [9.02, 4.45, 5.09], [1.05, 1.78, 0.69]], "Fe": [[3.78, 3.66, 3.01], [1.7, 3.71, 1.8], [0.36, 10.2, 10.36], [3.06, 7.63, 8.23], [7.32, 3.51, 5.89], [0.13, 9.99, 4.71], [9.16, 8.7, 9.08], [5.9, 4.51, 9.44], [1.91, 8.57, 6.28], [3.82, 10.03, 2.07], [6.29, 5.56, 7.16], [8.18, 7.4, 1.49], [4.61, 6.02, 2.46], [2.15, 3.25, 9.88], [0.16, 8.09, 0.89], [5.13, 4.98, 4.69], [0.77, 7.6, 8.77], [2.59, 10.05, 4.5], [3.94, 4.41, 0.52], [1.01, 7.5, 4.27], [9.61, 10.35, 7.16], [2.37, 5.34, 4.07], [0.09, 4.19, 3.68], [1.25, 9.9, 8.21], [9.47, 8.75, 3.02], [6.93, 1.46, 3.9], [10.28, 0.66, 2.16], [8.23, 1.93, 1.98], [2.58, 0.78, 9.99], [6.92, 5.93, 2.87], [8.03, 3.89, 3.36], [3.79, 6.55, 6.09], [9.09, 6.44, 4.09], [5.81, 0.85, 1.01], [5.28, 7.71, 7.58], [5.11, 9.79, 4.9], [10.01, 8.12, 6.55], [5.77, 8.97, 0.58], [4.59, 1.27, 3.56], [7.73, 4.78, 0.7], [3.49, 2.85, 5.13], [7.72, 8.01, 7.3], [2.55, 7.28, 1.98], [6.74, 10.02, 8.76], [6.52, 9.46, 2.9], [4.85, 3.75, 6.83], [1.43, 9.26, 2.57], [8.61, 5.88, 6.48], [0.54, 4.82, 8.65], [8.32, 1.84, 7.38], [9.53, 6.21, 10.26], [0.42, 6.12, 2.26], [3.54, 1.97, 1.28], [10.13, 3.57, 6.57], [4.44, 6.77, 10.27], [2.17, 3.39, 7.38]], "Ta": [[7.95, 9.71, 5.23], [4.67, 2.2, 9.12], [1.74, 5.91, 0.06], [7.53, 2.18, 9.9], [3.51, 5.19, 8.36], [2.73, 8.83, 10.44], [9.96, 3.67, 0.73], [3.72, 7.94, 4.0], [6.33, 7.34, 5.19], [8.44, 4.45, 8.52], [8.2, 9.96, 0.8], [1.8, 1.78, 3.35], [0.99, 5.86, 6.41], [9.34, 1.92, 4.74], [3.94, 10.08, 7.64], [6.97, 7.03, 9.59], [5.92, 1.34, 6.36], [5.93, 3.33, 1.85], [0.15, 2.08, 8.76], [1.42, 1.21, 6.18]]}}, "density": {"method": "The volume that VASP's r²SCAN gave after the learned potential's quench.", "known_error": "Against 31 measured amorphous metals it was 3% high on average, and its root-mean-square error in a change was 9%.", "g_per_cm3": 10.2}}